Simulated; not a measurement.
{"formula": "KSmP4O12", "space_group": "C2/c", "property": "Bader charges", "method": {"name": "r²SCAN, with Bader's analysis of the density", "program": "our DFT code", "known_error": "In our tests on ten compounds of lanthanides with 4f in the core, our DFT code's charge on the lanthanide was 0.03 to 0.08 e higher than VASP's, and no other element's differed by more."}, "notes": ["Sites are numbered by element in the order of the structure's list, and are given only where an element's atoms differ by 0.05 e or more.", "A Bader charge is not an oxidation state: in a salt it's usually smaller, and in an alloy it also counts how the atoms share the space.", "Our own script averages the atoms' charges, and gives any maximum of the density on a bond between two like atoms of a non-metal or metalloid to those atoms.", "The remaining notes are on the crystal's structure and ground state.", "Sm is calculated as trivalent, with its 4f electrons held in the core, so their moment and levels are left out. Its PAW file is pslibrary's, regenerated with an added f projector that was set by agreement with VASP.", "Sm's empty 4f level may really lie below the conduction band, and narrow the gap.", "The gap in r²SCAN is usually too narrow, unless a real 4f level lies inside it."], "structure": {"cell": {"a": 7.866, "b": 12.402, "c": 10.566, "beta": 110.7}, "sites": [["K", "4e", 0, 0.1838, 0.25], ["Sm", "4e", 0, 0.8804, 0.25], ["P", "8f", 0.0422, 0.3287, 0.9996], ["P", "8f", 0.2172, 0.4772, 0.4402], ["O", "8f", 0.0595, 0.2437, 0.5974], ["O", "8f", 0.0691, 0.4278, 0.9132], ["O", "8f", 0.0932, 0.3728, 0.4281], ["O", "8f", 0.151, 0.0135, 0.4184], ["O", "8f", 0.2112, 0.2988, 0.1133], ["O", "8f", 0.2192, 0.0259, 0.6757]], "relaxed_in": "r²SCAN", "starting_structure": "a measured one from the Crystallography Open Database"}, "values": {"mean_charges_e": {"K": 0.91, "Sm": 2.4, "P": 3.88, "O": -1.57}, "charges_of_unlike_sites_e": {"O1": -1.55, "O2": -1.61, "O3": -1.61, "O4": -1.55, "O5": -1.55, "O6": -1.54}, "mean_basin_volumes_Å3": {"K": 20.8, "Sm": 14.8, "P": 2.9, "O": 16.1}}, "ground_state": {"method": "r²SCAN", "program": "our DFT code", "energy_above_hull_meV_per_atom": 0, "magnetic_order_without_4f_moments": "none"}, "run_times": {"this_property": ["Our DFT code, r²SCAN single point with Bader charges (36 atoms, 100 k-points): 34 s on 16 vCPUs (AMD EPYC)."]}}